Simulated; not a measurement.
{"formula": "Sr2Bi2O2S3", "space_group": "C2/m", "property": "self-trapping of a carrier as a small polaron", "of": {"carrier": "electron"}, "method": {"name": "r²SCAN supercell at one k-point, searched from several distortions in PBEsol, with the carrier's self-interaction avoided by taking its energy from an orbital of the distorted, neutral cell and its forces from a run with a twentieth of it, and corrected for the cell's size", "program": "VASP 6.6.1, with our DFT code for the permittivities, and pydefect 0.10.1 for the correction", "known_error": "In 34 cases in oxides and halides, of which only three were free holes, it agreed with measurement on whether a carrier traps itself."}, "notes": ["Spin–orbit coupling is left out, which on Bi could change the trapping energy by a tenth of an eV or more.", "The remaining notes are on the crystal's structure and ground state.", "Without spin–orbit coupling, the gap in r²SCAN of a compound of Pb, Bi or Po can be far wider than the real one, as it is in PbTe and Bi₂Te₃.", "With spin–orbit coupling a gap in r²SCAN is usually too narrow, so it needn't be nearer the real one than the gap without."], "caution": "Some of these results are doubtful; see the notes after them.", "structure": {"cell": {"a": 13.143, "b": 3.981, "c": 9.514, "beta": 124.19}, "sites": [["Sr", "4i", 0.0981, 0, 0.3913], ["Bi", "4i", 0.3079, 0, 0.8642], ["O", "4i", 0.313, 0, 0.6509], ["S", "2a", 0, 0, 0], ["S", "4i", 0.3705, 0, 0.2865]], "relaxed_in": "r²SCAN", "starting_structure": "a calculated one, made by putting other elements into a structure from the Materials Project or the Crystallography Open Database and relaxing it with the learned potential PET-OMat"}, "values": {"trapping_energy_eV": null}, "ground_state": {"method": "r²SCAN", "program": "our DFT code", "energy_above_hull_meV_per_atom": 0, "magnetic_order": "none"}, "notes_on_the_results": {"notes": ["The supercell has 54 atoms, and its images lie 10.0 Å apart. In that cell, at one mean-value k-point, away from Γ, VASP relaxed three starting distortions with PBEsol, in which none bound the electron, and then the likeliest of them with r²SCAN. In r²SCAN, at that k-point, the undistorted cell's lowest empty orbital is 69% on Bi, 19% on S and 8% on O, counting only what lies within spheres about the atoms, which would miss much of it if it is s-like. The electron's level is the energy of the lowest empty orbital of the distorted, neutral cell.", "The numbers below aren't settled, and the electron may not be trapped at all, since it is spread over many atoms, and bound only by the correction for the cell's size.", "The electron may trap itself, but gains only 0.06 eV over a free one at the conduction-band bottom, which is within this method's error. Its level lies 0.37 eV below that edge, and the distortion costs 0.31 eV of that. But here the electron lies on a row of Bi atoms, 5.72 to 6.61 Å apart, that runs right through the supercell and its images, though the correction for the cell's size takes it for a point charge. So its shape and its level's depth can't be trusted, and its gain is probably too large. In Ca₃SrO₄, the one oxide whose holes we tested for this, in PBEsol, larger cells lowered the gain by up to 0.1 eV.", "19% of its orbital is on one Bi, with 32% in all on three more Bi, up to 5.7 Å away. The first Bi's bond to O, of 2.09 Å, lengthens by 0.03 Å, and its 4 bonds to S, of 2.77 to 2.89 Å, change by between −0.02 and +0.14 Å.", "These energies already include pydefect's correction for the cell's small size, mostly for the ions' polarisation beyond it. It lowers the electron's energy by 0.19 eV and deepens its level by 0.37 eV, but those parts depend on the supercell, and only the totals belong to the crystal. The correction uses a high-frequency permittivity of 4.6 to 9.0 by axis, and a static permittivity of 12 to 109 by axis.", "Hopping barrier: not settled, since hops are searched for in PBEsol, which doesn't hold the electron in this state."]}, "run_times": {"this_property": ["Our DFT code, r²SCAN single point (9 atoms, 48 k-points): 7 s on 4 vCPUs (AMD EPYC).", "Our DFT code, r²SCAN DFPT Γ-point phonons, permittivity and Born charges with their ground state (9 atoms, 81 k-points, further k-points of its own for the field's response): 54 s on 16 vCPUs (AMD EPYC).", "Our DFT code, r²SCAN DFPT Γ-point phonons with their ground state (9 atoms, 300 k-points): 41 s on 16 vCPUs (AMD EPYC).", "pydefect, finite-size charge corrections: 3 s on 4 vCPUs (AMD EPYC)."]}}